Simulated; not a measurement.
{"formula": "Rb4CdCl6", "space_group": "R-3c", "property": "electronic permittivity and Born charges", "method": {"name": "HSE06 perturbation theory, with the ions held, on the structure from r²SCAN+rVV10", "program": "dft", "known_error": "In our tests of HSE06 on 19 crystals without moments, the electronic permittivity was typically 2% from the measured one, and at worst 35% too low."}, "notes": ["The indices and the reflectance, at normal incidence, hold well below the gap and above the vibrations, and the polarisability is by Clausius and Mossotti's relation. A single permittivity is a mean over directions, and the single index and the reflectance follow from the mean electronic permittivity. The principal indices are listed lowest first, and the birefringence is their spread.", "Tensors have x along a and y in the plane of a and b, and a Born tensor is that of the atom at its site's listed position, with a row for each direction of the field. An element's sites are numbered in the structure's order.", "The structure's stability wasn't tested in HSE06.", "The remaining notes are on the crystal's structure and ground state.", "The gap of a halide in r²SCAN+rVV10 is typically 25 to 35% too narrow, by our tests."], "values": {"electronic_permittivity": 2.52, "refractive_index": 1.59, "principal_refractive_indices": [1.587, 1.587, 1.593], "birefringence": 0.006, "reflectance_below_the_gap": 0.052, "electronic_polarisability_Å3_per_formula_unit": 27.3, "electronic_permittivity_tensor": [[2.52, 0, 0], [0, 2.52, 0], [0, 0, 2.54]], "born_charges_e": [{"site": "Rb1", "mean": 1.17, "tensor": [[0.97, 0, 0], [0, 0.97, 0], [0, 0, 1.56]]}, {"site": "Rb2", "mean": 1.22, "tensor": [[1.18, 0, 0], [0, 1.34, 0.16], [0, 0.14, 1.15]]}, {"site": "Cd", "mean": 2.29, "tensor": [[2.28, 0.04, 0], [-0.04, 2.28, 0], [0, 0, 2.31]]}, {"site": "Cl", "mean": -1.19, "tensor": [[-1.06, 0.14, -0.11], [0.11, -1.28, 0.21], [-0.1, 0.19, -1.22]]}]}, "measured": ["Measured: refractive index 1.58 (at 589 nm)."], "structure": {"cell": {"a": 12.319, "c": 15.5}, "sites": [["Rb", "6a", 0, 0, 0.25], ["Rb", "18e", 0.374, 0, 0.25], ["Cd", "6b", 0, 0, 0], ["Cl", "36f", 0.0281, 0.1884, 0.401]], "relaxed_in": "r²SCAN+rVV10", "starting_structure": "a measured one from the Crystallography Open Database"}, "ground_state": {"method": "r²SCAN+rVV10", "program": "dft", "energy_above_hull_meV_per_atom": 0, "magnetic_order": "none"}, "run_times": {"this_property": ["HSE06 single point (22 atoms, 4 k-points): 9 s on 16 vCPUs (AMD EPYC).", "HSE06 DFPT permittivity and Born charges with their ground state (22 atoms, 4 k-points, further k-points of its own for the field's response): 62 s on 16 vCPUs (AMD EPYC).", "Together these used 19 vCPU-minutes."]}}